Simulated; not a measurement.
{"series": "The residual resistivity of Al3Sc (L12) with Nb on sites of Sc", "what_changes": "their number", "about": "These values are gathered from the members' own records, and the series may have further members that aren't given here. A pair of members is compared in the methods that have both. The methods disagree on it if two put it in opposite orders, each by more than any stated margin, and it's otherwise too close to tell if one is within that margin. Signs are counted likewise. A percentage is null where the mean size is within the margin. Agreement between methods doesn't show that they're right.", "quantities": [{"quantity": "the residual resistivity, in µΩ·cm", "methods_and_checks": ["The Kubo–Greenwood formula on plane-wave DFT in VASP, with our own extrapolation from an added scattering rate η to none, in three random supercells of about 200 sites, with their atoms at rest after relaxations by a learned potential and then PBEsol. The cells' scatter leaves a value unsure by several per cent or more, in all the methods alike, so close members' order is unsure. We didn't calculate whether a crystal would hold so much disorder. We compared about 680 of our results with about 3 defects for each 100 sites, in PBEsol, with the dilute limit by another method and program, which they needn't match exactly. In hosts with ample carriers, about 530 defects with no spin gave a median of 0.99 times that limit, with four fifths between 0.78 and 1.22 times, and all between 0.3 and 2.5. Another 70 weak scatterers, whose limit is under 5 µΩ·cm, gave 0.8 to 2.3 times, and 34 that were run with spin 0.2 to 1.9. In semimetals and other hosts with few carriers, 46 gave 0.1 to 3.3 times. That leaves out the cases that we call unresolved and ten whose guests lay in another place, and no larger amount was compared. The functionals share these errors, so their spread is no bound on them. This method narrowly passed its lab check on crystals. r²SCAN (or PBEsol, for three with moments) was off by a factor of 1.32 on average, where our limit for passing is 1.35, against the measured residual resistivities of 21 crystals with 2 to 26% of vacancies or solutes. It gave 0.6 to 1.3 times the measured value, but 3.5 times for one nitride whose perfect crystal is unstable. It put in the right order all ten pairs that differ only in amount, and whose measured values differ by over 20%. None had interstitials or exchanged atoms, and none was of NiAl, TiN, Ru, Mo, Rh or Ir."], "members": [{"member": "2.9 for each 100 of all its sites, which is 12% of its Sc sites", "note": "In r²SCAN, PBEsol and LDA a higher range of η moves the value by over 20%.", "r²SCAN": 15.6, "PBEsol": 15.1, "LDA": 14.9}, {"member": "5.8 for each 100 of all its sites, which is 23% of its Sc sites", "r²SCAN": 31.4, "PBEsol": 28.6, "LDA": 28.0}, {"member": "12.0 for each 100 of all its sites, which is 48% of its Sc sites", "r²SCAN": 48.4, "PBEsol": 43.0, "LDA": 42.0}], "agreement": {"margin": 2.0, "all methods": {"on_each_member's_sign": {"agree": 3, "disagree": 0}, "on_each_pair's_order": {"agree": 3, "disagree": 0}}, "PBEsol against r²SCAN": {"on_each_member's_sign": {"agree": 3, "disagree": 0}, "on_each_pair's_order": {"agree": 3, "disagree": 0}, "mean_difference": -2.9, "mean_absolute_difference_as_percent_of_the_mean_size": 9.1, "mean_absolute_difference_in_changes_between_members_as_percent_of_their_mean_size": 14.9}, "LDA against r²SCAN": {"on_each_member's_sign": {"agree": 3, "disagree": 0}, "on_each_pair's_order": {"agree": 3, "disagree": 0}, "mean_difference": -3.5, "mean_absolute_difference_as_percent_of_the_mean_size": 11.0, "mean_absolute_difference_in_changes_between_members_as_percent_of_their_mean_size": 17.4}}}]}